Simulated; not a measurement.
{"formula": "TlAg2MoBr8", "space_group": "P-1", "property": "refractive index and optical absorption", "method": {"name": "r²SCAN+U+rVV10 by independent particles, moved to HSE06's gap, without excitons, local fields, phonons or spin–orbit coupling", "program": "dft", "known_error": "We have no test on magnets, and in our tests on 54 other crystals with direct gaps over 1.2 eV, it missed the refractive index measured below the gap by 3% on average."}, "notes": ["Spin–orbit coupling, which is left out, may change the gap and this spectrum.", "The onsets share the error of HSE06's gap. In our one test on a magnet of a 4d or 5d metal HSE06's gap was about 2 eV wider than the measured one, and in 44 magnetic insulators of 3d metals it missed by 0.7 eV on average.", "The remaining notes are on the crystal's structure and ground state.", "r²SCAN+U+rVV10 can choose the wrong magnetic order, or give one to a crystal that really has none."], "caution": "Some of these results are doubtful; see the notes after them.", "structure": {"cell": {"a": 6.981, "b": 6.574, "c": 7.999, "alpha": 72.05, "beta": 89.94, "gamma": 79}, "sites": [["Tl", "1a", 0, 0, 0], ["Ag", "2i", 0.498, 0.0065, 0.254], ["Mo", "1b", 0, 0, 0.5], ["Br", "2i", 0.1042, 0.2564, 0.2037], ["Br", "2i", 0.1094, 0.2493, 0.6696], ["Br", "2i", 0.3487, 0.7504, 0.5607], ["Br", "2i", 0.3605, 0.7516, 0.0645]], "relaxed_in": "r²SCAN+U+rVV10 (U = 2.7 eV on Mo)", "starting_structure": "a calculated one from the Alexandria database"}, "values": {"refractive_index_at_long_wavelengths": 2.21, "electronic_permittivity": 4.9, "refractive_index_at_589_nm": 2.3, "refractive_index_at_589_nm_by_polarisation": {"at 24° from b": 2.2, "at 30° from a": 2.34, "at 14° from c": 2.36}, "birefringence_at_long_wavelengths": 0.124, "birefringence_at_589_nm": 0.158, "abbe_number": null, "onset_of_direct_absorption_at_1_per_μm_eV": 1.53, "onset_above_band_gap_eV": 0.21, "onset_of_direct_absorption_at_10_per_μm_eV": 3.09, "direct_absorption_at_589_nm_per_μm": 3.4, "efficiency_of_an_ideal_solar_cell_0.5_μm_thick_by_direct_absorption_percent": 22.9}, "ground_state": {"method": "r²SCAN+U+rVV10", "program": "dft", "energy_above_hull_meV_per_atom": 9, "magnetic_order": "antiferromagnetic"}, "notes_on_the_results": {"notes": ["Every transition is moved up by 0.67 eV, which makes the least direct gap 1.45 eV, as in HSE06. The band gap in HSE06 is 1.32 eV, and without phonons nothing is absorbed between the two.", "The transition across r²SCAN+U+rVV10's least direct gap is forbidden or nearly so: its Kane energy 2|p|²/m is under 0.01 eV. No transition at that point up to 3.0 eV higher has a mean Kane energy of 1 eV.", "Some polarisation reaches 1 per μm at 1.49 eV, and at 1.69 eV all of them do, a spread of 0.19 eV. The first polarisation lies along c and the last at 26° from b, 79° apart. In between, the strongest absorption falls back to 1.8 per μm, at 1.65 eV.", "Up to 8 eV, the mean ε₂, smoothed by 0.1 eV, has peaks of 0.57 at 2.0 eV, 3.0 at 3.4 eV and 2.6 at 4.8 eV.", "Light of 589 nm lies above the direct gap, so the index there is the real part of a complex one, which we haven't tested and which can change fast with the wavelength. The mean index rises by 0.2031 from 656 to 486 nm, for an Abbe number of 6.4, which doesn't count, since the crystal absorbs at or near those wavelengths.", "Sunlight (AM1.5G) offers 35.5 mA/cm² above the band gap of 1.32 eV, of which a film 500 nm thick on a mirror, with no reflection at its front, absorbs 24.5 by direct transitions. With only the radiative loss of a perfect absorber with that gap, a film's efficiency would be 22.9%.", "In a magnet one shift for all transitions is crude, and those within an ion's own shell, which colour many such crystals, are missing. Local fields would lower the index and the absorption most for light polarised perpendicular to its layers. In our tests on four layered semiconductors, that index less the one within the layers was 0.2 to 0.6 too high, so a large birefringence may be half the real one, and a small one many times too small or of the wrong sign. With Tl, spin–orbit coupling could lower the edge by anything from almost nothing to about 1.2 eV, and no value from this spectrum is corrected for that. If p, d or f levels of Tl form a band edge, spin–orbit coupling mixes them, which can brighten a weak or forbidden transition, though not one that parity forbids, and can shrink the spread between polarisations.", "The remaining notes are on the crystal's structure and ground state.", "The crystal's relaxation moved far from the starting structure.", "The gap in r²SCAN+U+rVV10 may be too narrow, but a U on Mo or W can also open a gap in a crystal that is really a metal."]}, "run_times": {"this_property": ["HSE06 single point with band energies (24 atoms, 12 k-points, bands at 5 k-points, spin-polarised): 2.0 min on 32 vCPUs (Intel Xeon).", "r²SCAN+U+rVV10 single point with independent-particle optics (24 atoms, 72 k-points, 252 bands, k·p interpolation between the k-points, spin-polarised): 6.6 min on 16 vCPUs (Intel Xeon).", "r²SCAN+U+rVV10 single point with independent-particle optics (24 atoms, 72 k-points, 1 k-point for the optics, 48 empty bands, spin-polarised): 1.8 min on 16 vCPUs (Intel Xeon).", "Together these used 3.3 vCPU-hours."]}}